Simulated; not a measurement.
{"formula": "YZnPO", "space_group": "R-3m", "property": "pair of antisites", "of": {"defect": "Y and Zn on each other's sites", "charge": 0}, "method": {"name": "r²SCAN supercell, relaxed in a fixed cell", "program": "dft", "known_error": "It wasn't checked against measurement; in our tests larger cells changed it by up to 0.52 eV, and may change it by more where the two atoms aren't neighbours or leave their sites."}, "notes": ["Two nearby atoms of unlike elements, from among Y and Zn, were exchanged in a supercell of 64 atoms that repeats every 10.3 Å, and all atoms were relaxed in the fixed cell.", "Only the neutral defect was calculated, though in a crystal with a gap a charged one may cost less.", "The remaining notes are on the crystal's structure and ground state.", "The gap in r²SCAN is typically 20 to 30% too narrow, by our tests."], "caution": "The crystal's structure or ground state is in some doubt; see the notes after the results.", "values": {"energy_to_exchange_two_nearby_atoms_eV": 4.77}, "structure": {"cell": {"a": 3.875, "c": 30.299}, "sites": [["Y", "6c", 0, 0, 0.1203], ["Zn", "6c", 0, 0, 0.3037], ["P", "6c", 0, 0, 0.3877], ["O", "6c", 0, 0, 0.1945]], "relaxed_in": "r²SCAN", "starting_structure": "a calculated one from the Materials Project"}, "ground_state": {"method": "r²SCAN", "program": "dft", "energy_above_hull_meV_per_atom": 0, "magnetic_order": "none"}, "notes_on_the_results": {"notes": ["The pair is Y–Zn (3.54 Å), whose exchange takes 4.77 eV.", "The mean distance to the atoms that were nearest to each site goes from 2.29 to 2.36 Å with Zn on Y's site (4 O, which end at 2.04 to 3.18 Å) and from 2.41 to 2.59 Å with Y on Zn's site (4 P, which end at 2.53 to 2.69 Å). Those atoms are each site's nearest before the swap, and needn't be so afterwards. The distances that shorten by 0.4 Å or more, to under 3.6 Å, are 2 Y–Zn from 3.87 to 3.37 Å and 1 P–Zn from 3.00 to 2.56 Å. One Zn atom moves by 0.7 Å.", "The crystal's gap in r²SCAN is 1.56 eV, and the swap leaves no level deep in it, and no free electrons or holes. Its empty levels lie down to about 0.2 eV under the conduction band.", "A learned potential (PET-OMat) gave DFT its first guess, and found no other low minimum by pushing the atoms around this pair, leaving aside any in which it goes back.", "The remaining notes are on the crystal's structure and ground state.", "Learned potentials relaxed some other structures of this formula and put them higher, and DFT didn't calculate them, so one may still be lower."]}, "run_times": {"this_property": ["The learned potential PET-OMat, relaxations of a supercell with an antisite pair (64 atoms, 1 defect position): 31 s on 16 vCPUs (Intel Xeon).", "r²SCAN relaxation in a fixed cell, 2 runs (64 atoms, 8 k-points, 5 steps): 25 to 30 s each on 16 vCPUs (AMD EPYC).", "r²SCAN single point, 3 runs (64 atoms): from 35 s (8 k-points, spin-polarised) to 54 s (3×3×3 k-mesh) on 16 vCPUs (AMD EPYC), summing to 2.1 min.", "r²SCAN single point, 2 runs (8 atoms): 9 s (64 k-points) and 17 s (216 k-points) on 4 vCPUs (AMD EPYC).", "Together these used 58 vCPU-minutes.", "Its runs, timed or not, include those on the perfect crystal."]}}